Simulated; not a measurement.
{"material": "Cu₃Au(111) on B-ended Ta₂B(001) (CuAl₂ structure)", "family": "metal films on borides", "design": {"metal": "Cu3Au(111)", "substrate": "Ta2B(001):B"}, "interface": "Cu₃Au(111) on B-ended Ta₂B(001) (CuAl₂ structure)", "metal_structure": "L1₂", "model": "A clean film on a clean face, at 0 K. It is strained to a common cell with at least six of its atoms to a layer, and never to a smaller one or a multiple of that, even where the two lattices match, so it usually meets the face at many different sites. The work of adhesion is the work to part them, or twice the metal's surface energy if that is less. The contact angle follows from it by the Young–Dupré equation.", "method": "r²SCAN+rVV10 with PAW at 450 eV, in the DFT code. The learned potential PET-MAD searched for the face's reconstruction and the film's placing, and DFT relaxed the lowest that it found, with the ceramic's lower half held and the film's outer layers rigid. There is no dipole correction. Each material's crystal and surface energy, and an insulator's band edges, were calculated once beforehand, and aren't among this design's timed runs.", "check_against_measurements": {"summary": "The work of adhesion was compared with published wetting, mostly read at second hand (Samsonov 1973, Passerone 2006 and 2007, and others). Nearly all is of liquid drops, whose works were divided by 0.78, the median ratio of the liquids' measured tensions to the calculated surface energies. On 18 pairs, changes were 1.21 J/m² off, against 1.36 for predicting none. All 18 were calculated to wet fully, though 13 were measured at over 90°, perhaps on oxidised faces. Each value is then twice the metal's surface energy, whatever the substrate. With one disputed pair, Cu on TiB₂, the method is no better than predicting no change. The height is unchecked. Those pairs are all on TiB₂, ZrB₂ and HfB₂, so the other borides are unchecked, as are films of Sb, Bi and compounds.", "properties": {"work of adhesion": {"bar": "missed, with an error in a change of 1.21 J/m² where at most 0.45 was allowed, and 55% of signs right where 80% were needed", "least_change_taken_as_resolved": "1.3 J/m²"}}}, "warnings": ["This face's ending names its highest atoms, or an ionic crystal's highest cation, which needn't make up its whole outer plane.", "To fit the cell, the film is strained by over 7% in one direction, far more than a thick film would hold. The work to part is that strained film's, while the metal's surface energy, which sets the contact angle and caps the work of adhesion, is the unstrained one.", "The film is perfectly ordered, and none of its elements is let gather at a face. Its contact angle is only formal."], "work_of_adhesion_J_per_m2": 3.26, "work_to_part_J_per_m2": 3.47, "work_to_part_before_sides_relax_J_per_m2": 3.84, "work_to_part_by_PET_MAD_J_per_m2": 2.87, "given_back_as_sides_relax_J_per_m2": {"film": 0.24, "ceramic": 0.14}, "contact_angle_degrees": 0, "metal_surface_energy_J_per_m2": 1.63, "ceramic_surface_energy_mean_of_both_faces_J_per_m2": 3.34, "first_layer_above_highest_ceramic_atom_angstrom": 1.54, "first_layer_to_nearest_ceramic_atom": {"Au–Ta": {"least_angstrom": 2.75, "mean_angstrom": 2.77, "film_atoms": 4, "film_atoms_near_the_least": 4, "near_means_within_angstrom": 0.35}, "Au–B": {"least_angstrom": 2.29, "mean_angstrom": 2.47, "film_atoms": 4, "film_atoms_near_the_least": 4, "near_means_within_angstrom": 0.35}, "Cu–Ta": {"least_angstrom": 2.62, "mean_angstrom": 2.73, "film_atoms": 12, "film_atoms_near_the_least": 12, "near_means_within_angstrom": 0.35}, "Cu–B": {"least_angstrom": 1.98, "mean_angstrom": 2.26, "film_atoms": 12, "film_atoms_near_the_least": 8, "near_means_within_angstrom": 0.35}}, "in_the_top_angstrom_of_a_cell_of_the_bare_face": "2 B and 4 Ta", "area_angstrom2": 100.1, "film_principal_strains": [0.099, -0.0483], "angle_as_laid_between_film_shortest_in_plane_bond_and_face_shortest_repeat_degrees": 0.0, "k_mesh": [5, 2, 1], "crystals": ["Ta₂B is indexed in I4/mcm, with a = 5.775 Å, c = 4.853 Å, as DFT relaxed it. It started from the Crystallography Open Database's entry 1511330, which PET-MAD relaxed first.", "Cu₃Au is indexed in Pm-3m, with a = 3.716 Å, as DFT relaxed it. It started from the Crystallography Open Database's entry 9013496, which PET-MAD relaxed first."], "structure_relaxed_by_PET_MAD": {"cell_angstrom": [[5.775, 0.0, 0.0], [0.0, 17.326, 0.0], [0.0, 0.0, 27.086]], "elements": ["Ta", "Ta", "Ta", "Ta", "Ta", "Ta", "Ta", "Ta", "Ta", "Ta", "Ta", "Ta", "B", "B", "B", "B", "B", "B", "Ta", "Ta", "Ta", "Ta", "Ta", "Ta", "Ta", "Ta", "Ta", "Ta", "Ta", "Ta", "B", "B", "B", "B", "B", "B", "Ta", "Ta", "Ta", "Ta", "Ta", "Ta", "Ta", "Ta", "Ta", "Ta", "Ta", "Ta", "B", "B", "B", "B", "B", "B", "Ta", "Ta", "Ta", "Ta", "Ta", "Ta", "Ta", "Ta", "Ta", "Ta", "Ta", "Ta", "B", "B", "B", "B", "B", "B", "Cu", "Cu", "Cu", "Cu", "Cu", "Cu", "Cu", "Cu", "Cu", "Cu", "Cu", "Cu", "Au", "Au", "Au", "Au", "Cu", "Cu", "Cu", "Cu", "Cu", "Cu", "Cu", "Cu", "Cu", "Cu", "Cu", "Cu", "Au", "Au", "Au", "Au", "Cu", "Cu", "Cu", "Cu", "Cu", "Cu", "Cu", "Cu", "Cu", "Cu", "Cu", "Cu", "Au", "Au", "Au", "Au", "Cu", "Cu", "Cu", "Cu", "Cu", "Cu", "Cu", "Cu", "Cu", "Cu", "Cu", "Cu", "Au", "Au", "Au", "Au"], "positions_angstrom": [[4.829, 1.934, 5.5], [4.829, 7.709, 5.5], [4.829, 13.484, 5.5], [0.947, 3.842, 5.5], [0.947, 9.617, 5.5], [0.947, 15.392, 5.5], [1.934, 0.948, 5.5], [1.934, 6.723, 5.5], [1.934, 12.498, 5.5], [3.841, 4.83, 5.501], [3.841, 10.606, 5.501], [3.841, 16.381, 5.501], [2.888, 2.888, 6.632], [2.888, 8.663, 6.632], [2.888, 14.438, 6.632], [0.0, 0.001, 6.638], [0.0, 5.776, 6.638], [0.0, 11.551, 6.638], [1.92, 4.808, 7.89], [1.92, 10.583, 7.89], [1.92, 16.358, 7.89], [4.807, 3.856, 7.889], [4.807, 9.631, 7.889], [4.807, 15.406, 7.889], [3.855, 0.968, 7.889], [3.855, 6.743, 7.889], [3.855, 12.519, 7.889], [0.968, 1.92, 7.89], [0.968, 7.696, 7.89], [0.968, 13.471, 7.89], [0.0, 0.0, 9.082], [0.0, 5.775, 9.082], [0.0, 11.55, 9.082], [2.888, 2.888, 9.082], [2.888, 8.663, 9.082], [2.888, 14.438, 9.082], [4.79, 1.918, 10.329], [4.822, 7.677, 10.349], [4.792, 13.475, 10.363], [0.962, 3.88, 10.35], [0.994, 9.625, 10.331], [0.965, 15.412, 10.368], [1.892, 0.963, 10.332], [1.921, 6.749, 10.368], [1.926, 12.543, 10.35], [3.87, 4.811, 10.364], [3.872, 10.581, 10.33], [3.84, 16.34, 10.349], [2.854, 2.878, 11.607], [2.934, 8.674, 11.646], [2.874, 14.433, 11.723], [5.728, 0.012, 11.647], [5.787, 5.77, 11.722], [5.808, 11.54, 11.606], [1.921, 4.762, 12.845], [2.013, 10.635, 12.703], [1.803, 16.33, 12.853], [4.731, 3.864, 12.83], [4.924, 9.576, 12.702], [4.772, 15.445, 12.821], [3.738, 0.916, 12.703], [3.893, 6.785, 12.824], [3.933, 12.53, 12.828], [0.873, 1.971, 12.703], [1.085, 7.665, 12.853], [0.968, 13.422, 12.849], [5.674, 0.093, 13.513], [5.806, 5.774, 13.635], [5.822, 11.455, 13.42], [2.84, 2.796, 13.422], [2.988, 8.758, 13.514], [2.86, 14.439, 13.635], [5.397, 7.733, 15.107], [2.809, 20.721, 15.319], [5.724, 16.489, 15.32], [2.515, 12.312, 15.141], [3.904, 10.249, 15.028], [1.468, 23.186, 15.214], [4.769, 18.908, 15.03], [1.428, 14.524, 15.216], [2.955, 7.822, 15.319], [6.162, 20.971, 15.14], [3.281, 16.39, 15.103], [5.868, 12.05, 15.317], [1.194, 9.721, 15.161], [4.208, 22.79, 15.263], [1.717, 18.387, 15.155], [4.473, 14.124, 15.262], [2.884, 9.435, 17.311], [5.84, 22.438, 17.323], [3.096, 18.096, 17.278], [5.891, 13.743, 17.345], [1.432, 11.477, 17.352], [4.29, 7.168, 17.376], [1.472, 20.142, 17.352], [4.389, 15.832, 17.375], [5.577, 9.432, 17.275], [2.785, 22.407, 17.343], [5.797, 18.099, 17.31], [2.837, 13.774, 17.321], [4.245, 11.649, 17.28], [1.356, 7.35, 17.328], [4.433, 20.312, 17.28], [1.546, 16.012, 17.328], [5.783, 11.019, 19.441], [2.895, 24.013, 19.441], [5.783, 19.682, 19.441], [2.895, 15.351, 19.441], [1.451, 8.854, 19.441], [4.339, 21.848, 19.441], [1.451, 17.516, 19.441], [4.339, 13.185, 19.441], [2.895, 11.019, 19.441], [5.783, 24.013, 19.441], [2.895, 19.682, 19.441], [5.783, 15.351, 19.441], [4.339, 8.854, 19.441], [1.452, 21.848, 19.441], [4.339, 17.516, 19.441], [1.452, 13.185, 19.441], [5.783, 8.132, 21.586], [2.895, 21.126, 21.586], [5.783, 16.794, 21.586], [2.895, 12.463, 21.586], [4.339, 10.297, 21.586], [1.452, 23.292, 21.586], [4.339, 18.96, 21.586], [1.452, 14.629, 21.586], [2.895, 8.132, 21.586], [5.783, 21.126, 21.586], [2.895, 16.794, 21.586], [5.783, 12.463, 21.586], [1.451, 10.297, 21.586], [4.339, 23.292, 21.586], [1.451, 18.96, 21.586], [4.339, 14.629, 21.586]]}, "structure_relaxed_by_DFT": {"cell_angstrom": [[5.775, 0.0, 0.0], [0.0, 17.326, 0.0], [0.0, 0.0, 27.086]], "elements": ["Ta", "Ta", "Ta", "Ta", "Ta", "Ta", "Ta", "Ta", "Ta", "Ta", "Ta", "Ta", "B", "B", "B", "B", "B", "B", "Ta", "Ta", "Ta", "Ta", "Ta", "Ta", "Ta", "Ta", "Ta", "Ta", "Ta", "Ta", "B", "B", "B", "B", "B", "B", "Ta", "Ta", "Ta", "Ta", "Ta", "Ta", "Ta", "Ta", "Ta", "Ta", "Ta", "Ta", "B", "B", "B", "B", "B", "B", "Ta", "Ta", "Ta", "Ta", "Ta", "Ta", "Ta", "Ta", "Ta", "Ta", "Ta", "Ta", "B", "B", "B", "B", "B", "B", "Cu", "Cu", "Cu", "Cu", "Cu", "Cu", "Cu", "Cu", "Cu", "Cu", "Cu", "Cu", "Au", "Au", "Au", "Au", "Cu", "Cu", "Cu", "Cu", "Cu", "Cu", "Cu", "Cu", "Cu", "Cu", "Cu", "Cu", "Au", "Au", "Au", "Au", "Cu", "Cu", "Cu", "Cu", "Cu", "Cu", "Cu", "Cu", "Cu", "Cu", "Cu", "Cu", "Au", "Au", "Au", "Au", "Cu", "Cu", "Cu", "Cu", "Cu", "Cu", "Cu", "Cu", "Cu", "Cu", "Cu", "Cu", "Au", "Au", "Au", "Au"], "positions_angstrom": [[4.829, 1.934, 5.5], [4.829, 7.709, 5.5], [4.829, 13.484, 5.5], [0.947, 3.842, 5.5], [0.947, 9.617, 5.5], [0.947, 15.392, 5.5], [1.934, 0.948, 5.5], [1.934, 6.723, 5.5], [1.934, 12.498, 5.5], [3.841, 4.83, 5.501], [3.841, 10.606, 5.501], [3.841, 16.381, 5.501], [2.888, 2.888, 6.632], [2.888, 8.663, 6.632], [2.888, 14.438, 6.632], [0.0, 0.001, 6.638], [0.0, 5.776, 6.638], [0.0, 11.551, 6.638], [1.92, 4.808, 7.89], [1.92, 10.583, 7.89], [1.92, 16.358, 7.89], [4.807, 3.856, 7.889], [4.807, 9.631, 7.889], [4.807, 15.406, 7.889], [3.855, 0.968, 7.889], [3.855, 6.743, 7.889], [3.855, 12.519, 7.889], [0.968, 1.92, 7.89], [0.968, 7.696, 7.89], [0.968, 13.471, 7.89], [0.0, 0.0, 9.082], [0.0, 5.775, 9.082], [0.0, 11.55, 9.082], [2.888, 2.888, 9.082], [2.888, 8.663, 9.082], [2.888, 14.438, 9.082], [4.8, 1.922, 10.297], [4.826, 7.685, 10.314], [4.799, 13.488, 10.319], [0.954, 3.873, 10.314], [0.985, 9.62, 10.297], [0.964, 15.401, 10.331], [1.902, 0.957, 10.297], [1.923, 6.738, 10.331], [1.933, 12.536, 10.314], [3.864, 4.825, 10.319], [3.863, 10.586, 10.298], [3.837, 16.348, 10.315], [2.862, 2.881, 11.524], [2.927, 8.674, 11.579], [2.876, 14.438, 11.679], [5.736, 0.011, 11.579], [5.788, 5.775, 11.678], [5.802, 11.544, 11.525], [1.924, 4.769, 12.795], [2.014, 10.641, 12.656], [1.81, 16.342, 12.809], [4.745, 3.851, 12.77], [4.927, 9.567, 12.643], [4.787, 15.436, 12.769], [3.736, 0.904, 12.643], [3.877, 6.774, 12.77], [3.919, 12.514, 12.77], [0.874, 1.977, 12.656], [1.079, 7.679, 12.808], [0.965, 13.431, 12.796], [5.678, 0.099, 13.45], [5.802, 5.784, 13.577], [5.81, 11.467, 13.341], [2.852, 2.804, 13.34], [2.985, 8.763, 13.45], [2.863, 14.448, 13.578], [5.342, 7.806, 15.015], [2.827, 20.716, 15.233], [5.739, 16.474, 15.237], [2.475, 12.292, 15.035], [3.888, 10.253, 14.944], [1.468, 23.204, 15.127], [4.779, 18.912, 14.945], [1.423, 14.54, 15.128], [2.929, 7.811, 15.237], [6.192, 20.953, 15.034], [3.324, 16.468, 15.016], [5.844, 12.053, 15.235], [1.198, 9.742, 15.125], [4.216, 22.786, 15.202], [1.693, 18.407, 15.127], [4.453, 14.122, 15.202], [2.875, 9.438, 17.217], [5.871, 22.436, 17.207], [3.14, 18.105, 17.168], [5.9, 13.752, 17.247], [1.424, 11.476, 17.252], [4.288, 7.161, 17.281], [1.473, 20.14, 17.252], [4.384, 15.823, 17.281], [5.532, 9.443, 17.168], [2.771, 22.416, 17.246], [5.798, 18.101, 17.216], [2.801, 13.773, 17.206], [4.223, 11.665, 17.176], [1.33, 7.369, 17.22], [4.449, 20.328, 17.176], [1.567, 16.031, 17.22], [5.782, 11.011, 19.322], [2.894, 24.006, 19.322], [5.782, 19.674, 19.322], [2.894, 15.343, 19.322], [1.451, 8.846, 19.322], [4.338, 21.84, 19.322], [1.451, 17.508, 19.322], [4.338, 13.177, 19.322], [2.894, 11.011, 19.322], [5.782, 24.006, 19.322], [2.894, 19.674, 19.322], [5.782, 15.343, 19.322], [4.338, 8.846, 19.322], [1.451, 21.84, 19.322], [4.338, 17.508, 19.322], [1.451, 13.177, 19.322], [5.782, 8.124, 21.467], [2.894, 21.118, 21.467], [5.782, 16.787, 21.467], [2.894, 12.455, 21.467], [4.338, 10.29, 21.467], [1.451, 23.284, 21.467], [4.338, 18.952, 21.467], [1.451, 14.621, 21.467], [2.894, 8.124, 21.467], [5.782, 21.118, 21.467], [2.894, 16.787, 21.467], [5.782, 12.455, 21.467], [1.451, 10.29, 21.467], [4.338, 23.284, 21.467], [1.451, 18.952, 21.467], [4.338, 14.621, 21.467]]}, "work_of_adhesion_is_capped": "The calculated work to part is larger than the metal's own work of cohesion, so the work of adhesion is the latter. The work to part is the interface's, and a margin of under about 0.1 J/m² doesn't settle which would break first.", "run_times": ["search of a film's placings with PET-MAD (136 atoms): 98 s on 16 vCPUs (AMD EPYC).", "r²SCAN+rVV10 relaxation of a slab, 5 runs (64 to 136 atoms): 89 to 1,259 s each on 16 vCPUs (Intel Xeon)."]}